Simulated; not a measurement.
{"formula": "CaMnFeP2", "space_group": "I-4m2", "property": "surface energy and work function", "of": {"face": "(1 0 3)", "terminations": ["Mn, with P at 0.43 Å beneath it as cut", "Fe, with P at 0.43 Å beneath it as cut"]}, "method": {"name": "r²SCAN on a slab", "program": "dft", "known_error": "In our r²SCAN tests on four faces of Fe and Ni, work functions were 0.25 to 1.0 eV too low, and Fe's mean surface energy matched measurement; other magnets' are untested."}, "notes": ["The slab was started in the crystal's magnetic order, and no other was tried at the face.", "The surface stress is rough: in our test on one face of a metal, it went from 0.8 to 1.9 N/m with the mesh and the thickness.", "The moments are sizes, for each element's outermost atoms, however deep those lie. Each is within a sphere whose radius is about 0.4 of its atom's shortest bond, so a change in that bond at the face changes the value by that alone.", "The cut breaks 12.8 Ca–P (3.13 Å), 6.4 Mn–Fe (2.74 Å), 3.2 Fe–P (2.32 Å) and 3.2 Mn–P (2.32 Å) bonds per nm², for the two new faces together.", "The slab's two sides differ, so its energy and stress are their means, and any pair of numbers is in the order of the terminations.", "The slab is bare and stoichiometric. A learned potential (PET-OMat) chose its cut and starting positions, from which r²SCAN relaxed it, with its middle held. A reconstruction may have been missed, and no other thickness was tried.", "The remaining notes are on the crystal's structure and ground state.", "r²SCAN puts the magnetic metals Cr, Fe and Co too low in energy beside many of their compounds, so one that has been made can seem unstable, most of all where that element is among its competing phases.", "r²SCAN can give a metal moments that are too large, or that the real one lacks, and can choose the wrong order."], "caution": "The crystal's structure or ground state is in some doubt; see the notes after the results.", "structure": {"cell": {"a": 3.873, "c": 11.173}, "sites": [["Ca", "2a", 0, 0, 0], ["Mn", "2c", 0, 0.5, 0.25], ["Fe", "2d", 0, 0.5, 0.75], ["P", "4e", 0, 0, 0.3636]], "relaxed_in": "r²SCAN", "starting_structure": "a calculated one from the Open Quantum Materials Database", "slab": {"atoms": 25, "thickness_A": 13.4, "surface_cell": {"a": 3.87, "b": 8.29, "gamma": 103.5}}}, "values": {"mean_surface_energy_J_per_m2": 0.71, "work_function_eV": [3.31, 3.9], "mean_tensile_surface_stress_averaged_over_directions_N_per_m": 0.8, "outer_atoms_move_out_from_slab_middle_A": [{"Mn": 0.15}, {"Fe": -0.11}], "moment_within_spheres_of_topmost_atoms_μB": [{"Mn": 3.76, "Fe": 2.62}, {"Mn": 3.34, "Fe": 2.67}], "their_moment_within_spheres_in_the_crystal_μB": [{"Mn": 3.17, "Fe": 2.31}, {"Mn": 3.17, "Fe": 2.31}]}, "ground_state": {"method": "r²SCAN", "program": "dft", "energy_above_hull_meV_per_atom": 84, "magnetic_order": "ferrimagnetic", "kind_of_order_is_decided_in_this_method": false}, "notes_on_the_results": {"notes": ["The remaining notes are on the crystal's structure and ground state.", "The magnetic order is undecided, since the lowest states are too close to rank with confidence."]}, "run_times": {"this_property": ["The learned potential PET-OMat, first guess at the structure, which DFT may not use (5 atoms): 12 s on 4 vCPUs (AMD EPYC).", "The learned potential PET-OMat, screening and relaxations of candidate slabs, 3 runs (at most 96 atoms): from 36 s (1 face) to 2.1 min (12 faces) on 16 vCPUs, summing to 3.4 min.", "r²SCAN relaxation in a fixed cell, 5 runs (spin-polarised, cell with vacuum): from 71 s (30 atoms, 49 k-points, 5 steps) to 2.9 min (25 atoms, 50 k-points, 5 steps) on 16 vCPUs, summing to 8.2 min.", "r²SCAN single point, 7 runs (spin-polarised): from 57 s (5 atoms, 3,528 k-points) to 2.5 min (25 atoms, 98 k-points, cell with vacuum) on 16 vCPUs, summing to 11 min.", "r²SCAN single point, 2 runs (5 atoms, spin-polarised): 49 s (2,352 k-points) and 90 s (2,450 k-points) on 4 vCPUs (AMD EPYC).", "Together these used 6.1 vCPU-hours.", "These runs were for 5 cuts of its faces together."]}}